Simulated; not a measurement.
{"step": "CH3OH* → CH2OH* + H*", "covered_by": "acac*, 3 in the cell, or 1.7 a nm²", "abbreviations": {"acac": "acetylacetonate, C5H7O2"}, "face": "Rh(211)", "about": "Part of a network of reactions for the thermal atomic layer deposition of Rh on itself. The slab was cut from the crystal at rev-vdW-DF2's lattice (a = 3.811 Å), and is 8.4 Å thick, with its lowest 50% of atoms held. It has (111) terraces three atoms wide, between (100) steps. In rev-vdW-DF2's tests of this slab with Cl, CO and an adatom, a finer k-mesh than the energies' moved an energy of adsorption by up to 0.02 eV (1.3%), a wider cell (where the site was the same) by 0.006 eV (0.4%), and more held layers by 0.03 eV (1.7%), where the percentages are of those energies' mean size. The clean slab has no moment in rev-vdW-DF2, but r²SCAN+rVV10 has a magnetic state that is 2 meV an atom lower, which isn't used.", "method": "Plane-wave PAW DFT in our DFT code. rev-vdW-DF2 made the structures and vibrations, from starts that learned potentials proposed, and r²SCAN+rVV10, optB88-vdW and RPBE are single points on those structures. optB88-vdW is close kin to rev-vdW-DF2, so their agreement shows little. RPBE has no dispersion, so it binds large fragments too weakly, to the slab and to each other. A star marks what is adsorbed. Energies are electronic, with no zero-point energy unless they say so. PET-MAD ran with D3 dispersion. The slab is Rh120, with its lowest 60 atoms held, in a cell of 1.78 nm² by 25 Å, with a dipole correction. Its k-mesh is 2×2 shifted for structures and 2×2 shifted for energies, which are extrapolated from a Gaussian smearing of 0.2 eV. Each energy had a search for lower electronic states. rev-vdW-DF2's also tested for a magnet, and the other methods have spin only where it found one. In a bond or a structure the slab's atoms are marked (s) and the layer's (l), and z is from the slab's highest atom under the layer alone. Atoms count as bonded within 1.22 times the sum of their covalent radii plus 0.1 Å, and hollows of different stacking aren't told apart. Wavenumbers are with the slab held still, so by the reduced mass the stretch of a bond to one of its atoms is too low, by up to about half where that atom is much the lighter. The layer is held still too, so the stretch of a heavy atom's bond to one of its light atoms can be several times too low. The layer's copies are spectators, and whatever the equation names is added to them. Every structure has that same count, which stay whole on the slab but are arranged anew, and its energy is taken against the layer alone, as its own search arranged it, which needn't be the lowest way. What is added can squeeze the spectators into the rest of a small cell, which can cost more than on a wide face at this coverage. Only a metal atom that is added, bare or in a complex, may bond to spectators, and not if one of its ligands is their like. Any other bond to one counts as another species, and so as another step. Whether such a layer would form, or last at a process's temperature, isn't tested here. Each reactant and product is at its lowest found, in a cell of its own with the whole layer.", "the_layer_alone_in_rev-vdW-DF2": {"copies_by_their_bonds": {"C to 1 Rh (×2); O to 1 Rh (×2)": 2, "C to 1 Rh (×3); O to 1 Rh (×2)": 1}}, "search": "The learned potential PET-MAD began 18 scans and 40 guesses with the bonds half made, tried tops in 64 further arrangements of the spectators, and refined the lowest. DFT tried 2 of its lowest paths, and a lower one may exist. Moves between sites, of the spectators too, are taken to be faster than the step.", "known_errors": ["Against 15 barriers of small molecules on Ru, Rh, Ir and NiAl, derived from measurements (three are those of functionals that match molecular beams, one of them RPBE), the mean absolute error was 0.41 eV (46% of the mean size) in rev-vdW-DF2, 0.50 (55%) in r²SCAN+rVV10, 0.35 (39%) in optB88-vdW and 0.16 (18%) in RPBE. On average rev-vdW-DF2 put the 7 from the gas 0.56 eV (77%) too low, the 5 splittings on the surface 0.29 eV (31%) too low and the 3 recombinations 0.28 eV (22%) too high. In rev-vdW-DF2, 29 differences between them of over 0.2 eV (0.87 on average) were 58% off, and 86% had the right sign. So rev-vdW-DF2 missed our pass mark (0.2 eV and 25%, with differences under 50% off and 85% right in sign). RPBE met it. Trends between faces are barely tested. No measured case had a halogen, a precursor or a large ligand, or was on Mo or a silicide.", "That check is of clean faces. Among spectators only two values were checked, water's binding among O on Ru and CO's barrier to burning among O on Rh (with 0.44 of a layer, against the measured 0.5), and the mean absolute error was 0.18 eV (20% of the mean size) in rev-vdW-DF2, 0.33 (37%) in r²SCAN+rVV10, 0.18 (21%) in optB88-vdW and 0.27 (30%) in RPBE. These are too few for a pass.", "A lower arrangement may exist. A fragment that is no step's reactant has seldom had such a start.", "Of 161 random states and tops on covered faces, a search twice as long from another seed found one lower by over 0.1 eV for 29 (18%), by 1.12 eV at most, and only a higher one for 25. It found one for 1 of the 2 that had none.", "In 14 random cases with no spin in the narrower cells, VASP's r²SCAN+rVV10 gave the saddles' heights over their two ends within 0.008 eV of this program's on average (1.0% of their mean size), and 0.04 eV at worst."], "outcome": "The top is a saddle that was converged on DFT's forces, with a negative curvature along its mode. DFT relaxations from its two sides gave the structures before and after it. Those could stop at 0.05 eV/Å, so either may be a shelf and no true minimum.", "top_above_the_reactants_eV": {"covered": {"rev-vdW-DF2": 0.75, "r²SCAN+rVV10": 0.76, "optB88-vdW": 0.81, "RPBE": 0.74, "range": "0.07 eV, 9% of their mean size (0.06 eV without RPBE)"}, "clean": {"rev-vdW-DF2": 0.46, "r²SCAN+rVV10": 0.42, "optB88-vdW": 0.57, "RPBE": 0.68}}, "top_above_the_free_molecule_eV": {"covered": {"rev-vdW-DF2": -0.32, "r²SCAN+rVV10": -0.46, "optB88-vdW": -0.31, "RPBE": 0.37, "range": "0.83 eV, 227% of their mean size (0.15 eV without RPBE)", "signs": "differ, but only by RPBE's"}, "clean": {"rev-vdW-DF2": -0.36, "r²SCAN+rVV10": -0.57, "optB88-vdW": -0.28, "RPBE": 0.48}}, "top_above_the_products_eV": {"covered": {"rev-vdW-DF2": 0.83, "r²SCAN+rVV10": 0.95, "optB88-vdW": 0.84, "RPBE": 0.59, "range": "0.36 eV, 45% of their mean size (0.12 eV without RPBE)"}, "clean": {"rev-vdW-DF2": 0.81, "r²SCAN+rVV10": 0.86, "optB88-vdW": 0.85, "RPBE": 0.84}}, "reaction_energy_eV": {"covered": {"rev-vdW-DF2": -0.09, "r²SCAN+rVV10": -0.19, "optB88-vdW": -0.03, "RPBE": 0.15, "range": "0.34 eV, 296% of their mean size (0.16 eV without RPBE)", "signs": "differ, but only by RPBE's"}, "clean": {"rev-vdW-DF2": -0.35, "r²SCAN+rVV10": -0.45, "optB88-vdW": -0.28, "RPBE": -0.16}}, "rise_of_the_top_from_the_clean_face_eV": {"rev-vdW-DF2": 0.04, "r²SCAN+rVV10": 0.1, "optB88-vdW": -0.02, "RPBE": -0.11, "range": "0.21 eV, of values near zero (0.12 eV without RPBE)", "signs": "differ, but only by RPBE's"}, "rates": {"about": "By transition-state theory, at kT/h over the highest in free energy of the top and the two sides, with no tunnelling, diffusion or count of equivalent paths. Where two fragments meet, a constant is per site, and is to be multiplied by both coverages. The adsorbate's atoms vibrate harmonically on a rigid slab, with imaginary modes and those under 50 cm⁻¹ raised to that, which understates the entropy of what is loosely bound. They leave out the layer's own vibrations and the entropy of its arrangements.", "°C": [200, 300, 400], "forward": {"rev-vdW-DF2_zero_point_change_to_the_top_eV": -0.17, "rev-vdW-DF2_prefactor_over_the_top_at_300_°C_per_s": "5.7e+12", "log10_rate_constant_per_s": {"rev-vdW-DF2": [6.5, 7.7, 8.5], "r²SCAN+rVV10": [6.4, 7.6, 8.4], "optB88-vdW": [5.9, 7.1, 8.0], "RPBE": [6.6, 7.8, 8.6], "range": [0.7, 0.7, 0.6], "range_without_RPBE": [0.6, 0.6, 0.5]}}, "backward": {"rev-vdW-DF2_zero_point_change_to_the_top_eV": 0.0, "rev-vdW-DF2_prefactor_over_the_top_at_300_°C_per_s": "1.7e+13", "log10_rate_constant_per_s": {"rev-vdW-DF2": [4.3, 5.9, 7.0], "r²SCAN+rVV10": [3.1, 4.9, 6.1], "optB88-vdW": [4.3, 5.9, 7.0], "RPBE": [6.9, 8.1, 8.9], "range": [3.8, 3.2, 2.8], "range_without_RPBE": [1.2, 1.0, 0.9]}}, "from_the_gas": {"about": "Of an ideal gas that is trapped at every collision, and then either leaves or takes this step, on 15 sites a nm². It assumes a free way to where the path begins, which may be a ready hole in the layer, so the real chance may be orders of magnitude lower.", "collisions_per_site_and_s_at_10_Pa": [14000.0, 13000.0, 12000.0], "log10_chance_per_collision_if_the_way_in_is_free": {"rev-vdW-DF2": [-0.1, -0.4, -0.7], "r²SCAN+rVV10": [0.0, 0.0, -0.1], "optB88-vdW": [-0.2, -0.5, -0.8], "RPBE": [-6.9, -6.2, -5.8], "range": [6.9, 6.2, 5.7], "range_without_RPBE": [0.2, 0.5, 0.7]}}}, "in_rev-vdW-DF2": {"apart": {"CH3OH*": "O to 1 Rh", "CH2OH*": "C to 1 Rh; O to 1 Rh", "H*": "H to 2 Rh"}, "along_the_path": {"before": {"eV_against_the_top_on_the_structures_mesh": -0.3, "parting_C1–H4_Å": 1.16, "bonded": "H to 1 Rh"}, "top": {"eV_against_the_top_on_the_structures_mesh": 0.0, "parting_C1–H4_Å": 1.49, "bonded": "C to 1 Rh; H to 1 Rh"}, "after": {"eV_against_the_top_on_the_structures_mesh": -0.56, "parting_C1–H4_Å": 2.86, "bonded": "C to 1 Rh; H to 3 Rh"}}, "at_the_top": {"bonds_to_the_slab_Å": {"C1–Rh(s)": [2.29], "H4–Rh(s)": [1.69]}, "own_bonds_Å": {"C1–H2": 1.1, "C1–H3": 1.1, "C1–O5": 1.37, "O5–H6": 0.99}, "bader_charge_e": 0.06, "bader_charges_e": {"C1": 0.47, "H2": 0.06, "H3": 0.06, "H4": -0.04, "O5": -1.09, "H6": 0.6}, "work_function_eV": {"the_layer_alone": 4.52, "with_it": 4.48}, "wavenumbers_cm-1": "798i 38 124 155 189 321 627 662 742 1078 1119 1202 1391 1412 1697 2918 2994 3328", "to_the_nearest_spectators_Å": ["H6–O(l) 1.83", "H2–H(l) 2.62", "O5–H(l) 3.47"], "structure_Å": "C1 0.00 0.00 2.14; H2 0.73 0.73 1.75; H3 0.52 -0.79 2.70; H4 -0.35 -1.13 1.24; O5 -1.02 0.51 2.91; H6 -1.26 1.42 2.58; Rh(s) -0.74 -0.08 -0.02; O(l) -1.33 3.12 1.94; H(l) 2.66 1.93 3.04; H(l) -4.30 0.36 1.78"}}, "notes": ["Some of the clean face's values are from a cell of another width."], "doubts": ["The barrier to getting through the layer from the gas has no estimate here, and may be what limits this step."], "run_times": ["a search for a fragment's layers with the learned potential PET-MAD (260 atoms): 11,988 s on 16 vCPUs (AMD EPYC).", "anneals by molecular dynamics, and relaxations with a learned potential, and not DFT (162 atoms): 139 s on one shared H100.", "relaxations with a learned potential, and not DFT (162 atoms): 3 s on one shared H100.", "rev-vdW-DF2 relaxation of a slab in our DFT code, 4 runs (162 atoms): 449 to 1,946 s each on 16 vCPUs (AMD EPYC).", "rev-vdW-DF2 single point on a slab in our DFT code, with a search for lower electronic states, 4 runs (162 to 168 atoms): 250 to 606 s each on 16 vCPUs (AMD EPYC, Intel Xeon).", "a search for a fragment's poses with the learned potential PET-MAD (126 atoms): 472 s on 16 vCPUs (AMD EPYC).", "a search for a step's saddles with the learned potential PET-MAD, 2 runs (126 to 168 atoms): 1,304 to 1,458 s each on 16 vCPUs (AMD EPYC).", "a search for a fragment's poses among spectators with the learned potential PET-MAD (168 atoms): 1,515 s on 16 vCPUs (Intel Xeon).", "rev-vdW-DF2 search for a saddle and its ends in our DFT code, with the learned potential PET-MAD choosing the steps (168 atoms): 4,244 s on 16 vCPUs (Intel Xeon).", "r²SCAN+rVV10 single point on a slab in our DFT code, with a search for lower electronic states, 2 runs (162 to 168 atoms): 286 to 1,291 s each on 16 vCPUs (AMD EPYC, Intel Xeon).", "optB88-vdW single point on a slab in our DFT code, with a search for lower electronic states, 2 runs (162 to 168 atoms): 106 to 153 s each on 16 vCPUs (AMD EPYC, Intel Xeon).", "RPBE single point on a slab in our DFT code, with a search for lower electronic states, 2 runs (162 to 168 atoms): 111 to 128 s each on 16 vCPUs (Intel Xeon).", "rev-vdW-DF2 force constants of an adsorbate by finite differences in our DFT code (168 atoms): 2,514 s on 16 vCPUs (Intel Xeon)."]}